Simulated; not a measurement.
{"formula": "Ag3TaTe4", "space_group": "P-43m", "property": "Seebeck coefficient against doping and temperature", "of": {"carriers": "holes"}, "method": {"name": "Boltzmann equation at a constant relaxation time, on HSE06's bands with spin–orbit coupling, as our own script fitted them to its levels and r²SCAN's", "program": "The DFT code and BoltzTraP2 26.3.1", "known_error": "In our only tests with gaps over 1 eV in r²SCAN, on three oxides and TiCoSb, whose gaps reach 2.2 eV, it fell short of all 14 measured coefficients, typically by a third."}, "notes": ["BoltzTraP2 interpolated the bands from 92 k-points that symmetry leaves distinct, and misses further points near the edges by about 2 meV.", "Each mass is that of one parabolic band with as many holes and the same conductivity or Seebeck coefficient.", "While one sign of carrier conducts, the coefficient depends on how the relaxation time changes with energy, and not on its length. The second set of values has scattering in proportion to the density of states, which in doped crystals missed measurements by more, nearly always falling short, and sometimes had the wrong sign.", "Doping only moves the Fermi level in the static crystal's bands, which is crude at 10²¹ per cm³. Phonon drag and polarons are left out, and whether the crystal can be so doped or so heated isn't calculated.", "The remaining notes are on the crystal's structure and ground state.", "r²SCAN+rVV10 puts Cu's and Ag's filled d levels too high, so such a compound's gap is typically 0.6 to 1.1 eV too narrow, and can close.", "With spin–orbit coupling a gap in r²SCAN+rVV10 is usually too narrow, so it needn't be nearer the real one than the gap without."], "caution": "Some of these results are doubtful; see the notes after them.", "values": {"net_doping_per_cm3": [1e+18, 1e+19, 1e+20, 1e+21], "seebeck_coefficient_microvolt_per_K": {"300 K": [468, 274, 114, 41], "600 K": [576, 379, 198, 73], "900 K": [642, 445, 255, 100]}, "seebeck_coefficient_with_scattering_by_density_of_states_microvolt_per_K": {"300 K": [409, 216, 62, 14], "600 K": [500, 304, 123, 22], "900 K": [559, 362, 173, 36]}, "conductivity_over_relaxation_time_1e18_per_ohm_m_s": {"300 K": [0.054, 0.54, 5.0, 36], "600 K": [0.048, 0.48, 4.5, 34], "900 K": [0.042, 0.42, 4.0, 31]}, "undoped_seebeck_coefficient_microvolt_per_K": {"900 K": 522}, "undoped_seebeck_coefficient_with_scattering_by_density_of_states_microvolt_per_K": {"900 K": 873}, "undoped_conductivity_over_relaxation_time_1e18_per_ohm_m_s": {"900 K": 0.00021}, "undoped_carriers_of_each_sign_per_cm3": {"900 K": 3800000000000000.0}, "fermi_level_below_the_valence_band_top_eV": {"300 K": [-0.08, -0.01, 0.08, 0.3], "600 K": [-0.21, -0.09, 0.05, 0.28], "900 K": [-0.38, -0.2, -0.01, 0.26]}, "conductivity_mass_in_electron_masses": {"300 K": [0.52, 0.53, 0.57, 0.79], "600 K": [0.59, 0.59, 0.62, 0.84], "900 K": [0.67, 0.68, 0.7, 0.92]}, "seebeck_mass_in_electron_masses": {"300 K": [0.82, 0.82, 0.9, 1.4], "600 K": [0.95, 0.95, 1.0, 1.3], "900 K": [1.1, 1.1, 1.1, 1.2]}, "highest_power_factor_over_relaxation_time_1e10_W_per_m_K2_s": {"300 K": 6.8, "600 K": 21, "900 K": 35}, "doping_at_that_power_factor_per_cm3": {"300 K": 7e+20, "600 K": 4e+20, "900 K": 5e+20}, "seebeck_coefficient_at_that_power_factor_microvolt_per_K": {"300 K": 51, "600 K": 114, "900 K": 146}, "with_a_coefficient_of_at_least_100_microvolt_per_K": {"highest_power_factor_over_relaxation_time_1e10_W_per_m_K2_s": {"300 K": 6.4}, "doping_at_that_power_factor_per_cm3": {"300 K": 1e+20}, "seebeck_coefficient_at_that_power_factor_microvolt_per_K": {"300 K": 102}}, "gap_of_these_bands_eV": 1.75}, "structure": {"cell": {"a": 6.353}, "sites": [["Ag", "3c", 0, 0.5, 0.5], ["Ta", "1b", 0.5, 0.5, 0.5], ["Te", "4e", 0.2548, 0.2548, 0.2548]], "relaxed_in": "r²SCAN+rVV10", "starting_structure": "a calculated one from the Alexandria database"}, "ground_state": {"method": "r²SCAN+rVV10", "program": "dft", "energy_above_hull_meV_per_atom": 0, "magnetic_order": "none"}, "notes_on_the_results": {"notes": ["The bands are r²SCAN's, corrected by a fit to HSE06's own levels at 34 k-points. Near the edges the fit misses a point that is left out of it by about 7 meV, on average.", "The bands have a gap of 1.75 eV, against a gap of 1.33 eV in r²SCAN with spin–orbit coupling.", "Within 0.3 eV of their top, the valence bands have maxima at R (one valley, shared by 2 bands). Valleys with a barrier of under 15 meV between them count as one.", "The undoped values hang on the gap, and the coefficient above all on the assumption that electrons and holes have the same relaxation time. At 900 K they hold only for a perfect crystal, since a real one's defects can outnumber so few carriers. At 900 K the coefficient can be tens of μV/K off, since the sums count no state over 18 kT from the Fermi level. At 300 and 600 K the gap is too wide for the sums to give them.", "The highest power factor is sought among the dopings of 10¹⁷ to 10²¹ per cm³ that give the coefficient the carriers' own sign, and leave the Fermi level within 0.5 eV of the gap. At 300 K its coefficient is under 100 μV/K in size, so the carriers' own conduction of heat would leave a poor thermoelectric."]}, "run_times": {"this_property": ["r²SCAN single point, 2 runs (8 atoms): 11 s (256 k-points) and 12 s (32 k-points) on 4 vCPUs (AMD EPYC).", "r²SCAN single point with band energies, 2 runs (8 atoms, 32 k-points): 11 s (bands at 13 k-points) and 16 s (bands at 19 k-points) on 4 vCPUs (AMD EPYC).", "r²SCAN+SOC single point with band energies, 3 runs (8 atoms, 32 k-points): from 13 s (bands at 20 k-points) to 39 s (bands at 83 k-points) on 16 vCPUs (AMD EPYC), summing to 66 s.", "r²SCAN+SOC single point with band energies, 2 runs (8 atoms, 32 k-points): 21 s (bands at 4 k-points) and 26 s (bands at 10 k-points) on 4 vCPUs (AMD EPYC).", "Gaussian-process model of a hybrid's correction to the bands, 3 runs: 1 to 2 s each on 4 vCPUs (AMD EPYC), summing to 4 s.", "HSE06+SOC single point with band energies, 3 runs (8 atoms, 3×3×3 k-mesh, light settings): from 2.1 min (bands at 9 k-points) to 2.4 min (bands at 12 k-points) on 16 vCPUs (AMD EPYC), summing to 6.7 min.", "BoltzTraP2, band interpolation and Boltzmann transport (8 atoms, 18 bands, 92 irreducible k-points): 6 s on 4 vCPUs (AMD EPYC).", "BoltzTraP2, band interpolation and search for valleys (8 atoms, 18 bands, 92 irreducible k-points): 3 s on 4 vCPUs (AMD EPYC).", "Together these used 2.2 vCPU-hours."]}}